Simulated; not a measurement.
{"step": "CH3NH* → CH3N* + H*", "face": "C49-TiSi₂(021)", "about": "Part of a network of reactions for the thermal atomic layer deposition of TiSi2 on itself. The slab was cut from the crystal at rev-vdW-DF2's lattice (a = 3.537, b = 13.585, c = 3.572 Å), and is 8.6 Å thick, with its lowest 56% of atoms held and Si outermost. In rev-vdW-DF2 it had the lowest surface energy, by only 0.1%, of 34 endings of 9 low-index faces that aren't polar, each in its smallest cell, at chemical potentials midway between those of the film's equilibria with its two neighbouring solids. In rev-vdW-DF2's tests of this slab with Cl, CO and an adatom, a finer k-mesh than the energies' moved an energy of adsorption by up to 0.010 eV (0.7%), a wider cell (where the site was the same) by 0.01 eV (0.8%), and more held layers by 0.04 eV (3.3%), where the percentages are of those energies' mean size. By rev-vdW-DF2's static energies this ending would take up more Si even at the film's Si-poor limit, so a lone fragment here binds to a face that would probably be partly covered. The solid TiSi2 of a cycle's reactions is the usual form, against which this one's static energy is -0.015 eV an atom in rev-vdW-DF2. The film is taken to be this form of the crystal, though it may grow in another, or be amorphous.", "method": "Plane-wave PAW DFT in our DFT code. rev-vdW-DF2 made the structures and vibrations, from starts that learned potentials proposed, and r²SCAN+rVV10, optB88-vdW and RPBE are single points on those structures. optB88-vdW is close kin to rev-vdW-DF2, so their agreement shows little, and RPBE has no dispersion, so it binds large fragments too weakly. A star marks what is adsorbed. Each fragment is alone in its cell on a clean face, where a film that grows is crowded and rough. Energies are electronic, with no zero-point energy unless they say so. The slab is Ti30Si60, with its lowest 50 atoms held, in a cell of 1.36 nm² by 25 Å, with a dipole correction. Its k-mesh is 2×2 shifted for structures and 3×3 for energies, which are extrapolated from a Gaussian smearing of 0.2 eV. Each energy had a search for lower electronic states. rev-vdW-DF2's also tested for a magnet, and the other methods have spin only where it found one. Wavenumbers are with the slab held still, so by the reduced mass the stretch of a bond to one of its atoms is too low, by up to about half where that atom is much the lighter. Reactants and products are each at their lowest found, and apart, from runs that aren't among those timed here. Atoms count as bonded within 1.22 times the sum of their covalent radii plus 0.1 Å, and hollows of different stacking aren't told apart.", "search": "The learned potential PET-MAD began 18 scans and 40 guesses with the bonds half made, and refined the lowest, which it also tried at 24 other places. Another learned potential climbed from 32 copies of the lowest tops. DFT tried 2 of the lowest paths, and a lower one may exist. Moves between sites and conformers are taken to be faster than the step. One calculator jumped between all these structures, which is the likely cause of any warning on its trajectory's energy.", "known_errors": ["Against 15 barriers of small molecules on Ru, Rh, Ir and NiAl, derived from measurements (three are those of functionals that match molecular beams, one of them RPBE), the mean absolute error was 0.41 eV (46% of the mean size) in rev-vdW-DF2, 0.50 (55%) in r²SCAN+rVV10, 0.35 (39%) in optB88-vdW and 0.16 (18%) in RPBE. On average rev-vdW-DF2 put the 7 from the gas 0.56 eV (77%) too low, the 5 splittings on the surface 0.29 eV (31%) too low and the 3 recombinations 0.28 eV (22%) too high. In rev-vdW-DF2, 29 differences between them of over 0.2 eV (0.87 on average) were 58% off, and 86% had the right sign. So rev-vdW-DF2 missed our pass mark (0.2 eV and 25%, with differences under 50% off and 85% right in sign). RPBE met it. Trends between faces are barely tested. No measured case had a halogen, a precursor or a large ligand, or was on Mo or a silicide.", "A random 162 steps were searched again on PET-MAD alone, about three times as hard and from another seed. In rev-vdW-DF2 its top was over 0.1 eV lower (about 14% of a typical barrier) in 24, and that much higher in 11. Only 10 of the lower ones were converged saddles that lead to the products, and those were at most 0.5 eV lower.", "As a test of the program alone, VASP made r²SCAN+rVV10 single points on the same structures for 1099 steps of smaller fragments without spin. Its barriers differed from our DFT code's by a mean 0.004 eV (0.6% of their mean size), and by at most 0.03."], "outcome": "The top is a saddle that was converged on DFT's forces, with a negative curvature along its mode. DFT relaxations from its two sides gave the structures before and after it. Those could stop at 0.05 eV/Å, so either may be a shelf and no true minimum.", "top_above_the_reactants_eV": {"rev-vdW-DF2": 1.1, "r²SCAN+rVV10": 1.24, "optB88-vdW": 1.12, "RPBE": 1.24, "range": "0.14 eV, 12% of their mean size (0.14 eV without RPBE)"}, "reaction_energy_eV": {"rev-vdW-DF2": 0.05, "r²SCAN+rVV10": 0.12, "optB88-vdW": 0.02, "RPBE": 0.22, "range": "0.20 eV, 195% of their mean size (0.10 eV without RPBE)", "signs": "too near zero to tell"}, "rates": {"about": "By transition-state theory, at kT/h over the highest in free energy of the top and the two sides, with no tunnelling, diffusion or count of equivalent paths. Where two fragments meet, a constant is per site, and is to be multiplied by both coverages. The adsorbate's atoms vibrate harmonically on a rigid slab, with imaginary modes and those under 50 cm⁻¹ raised to that, which understates the entropy of what is loosely bound.", "°C": [200, 300, 400], "forward": {"rev-vdW-DF2_zero_point_change_to_the_top_eV": -0.19, "rev-vdW-DF2_prefactor_over_the_top_at_300_°C_per_s": "7.6e+12", "log10_rate_constant_per_s": {"rev-vdW-DF2": [3.1, 4.9, 6.1], "r²SCAN+rVV10": [1.6, 3.6, 5.1], "optB88-vdW": [2.9, 4.7, 5.9], "RPBE": [1.5, 3.6, 5.0], "range": [1.6, 1.3, 1.1], "range_without_RPBE": [1.5, 1.3, 1.0]}}, "backward": {"rev-vdW-DF2_zero_point_change_to_the_top_eV": -0.03, "rev-vdW-DF2_prefactor_over_the_top_at_300_°C_per_s": "8.7e+12", "log10_rate_constant_per_s": {"rev-vdW-DF2": [2.1, 4.0, 5.4], "r²SCAN+rVV10": [1.3, 3.4, 4.8], "optB88-vdW": [1.5, 3.5, 5.0], "RPBE": [2.3, 4.2, 5.5], "range": [1.0, 0.8, 0.7], "range_without_RPBE": [0.8, 0.6, 0.6]}}}, "in_rev-vdW-DF2": {"apart": {"CH3NH*": "N to 1 Si and 1 Ti", "CH3N*": "N to 1 Si and 2 Ti", "H*": "H to 1 Si"}, "along_the_path": {"before": {"eV_against_the_top_on_the_structures_mesh": -0.46, "parting_N5–H6_Å": 1.04, "bonded": "N to 1 Si and 1 Ti"}, "top": {"eV_against_the_top_on_the_structures_mesh": 0.0, "parting_N5–H6_Å": 1.39, "bonded": "N to 1 Si and 2 Ti; H to 1 Ti"}, "after": {"eV_against_the_top_on_the_structures_mesh": -0.97, "parting_N5–H6_Å": 2.63, "bonded": "N to 1 Si and 2 Ti; H to 1 Si"}}, "at_the_top": {"bonds_to_the_slab_Å": {"N5–Si(s)": [1.81], "N5–Ti(s)": [2.24, 2.35], "H6–Ti(s)": [1.88]}, "own_bonds_Å": {"C1–H2": 1.1, "C1–H3": 1.1, "C1–H4": 1.1, "C1–N5": 1.49}, "bader_charge_e": -1.13, "bader_charges_e": {"C1": 0.3, "H2": 0.02, "H3": 0.02, "H4": 0.02, "N5": -1.5, "H6": 0.01}, "work_function_eV": {"clean": 4.95, "with_it": 4.6}, "d_band_centre_of_the_bonded_atoms_when_clean_eV": 1.01, "largest_move_of_a_slab_atom_Å": 0.25, "wavenumbers_cm-1": "1232i 128 187 188 304 341 527 794 993 1093 1104 1392 1431 1434 1535 2913 2986 3002", "structure_Å": "C1 0.00 0.00 1.97; H2 1.02 -0.19 2.33; H3 -0.60 -0.91 2.12; H4 -0.45 0.82 2.55; N5 0.04 0.33 0.52; H6 -1.31 0.07 0.32; Ti(s) 1.15 -0.91 -0.98; Ti(s) -1.38 1.33 -1.07; Si(s) 1.11 1.70 0.05"}}, "run_times": ["a search for a fragment's poses with the learned potential PET-MAD (96 atoms): 190 s on 16 vCPUs (AMD EPYC).", "a search for a step's saddles with the learned potential PET-MAD (96 atoms): 1,150 s on 16 vCPUs (Intel Xeon).", "rev-vdW-DF2 search for a saddle and its ends in our DFT code, with the learned potential PET-MAD choosing the steps (96 atoms): 455 s on 16 vCPUs (AMD EPYC).", "rev-vdW-DF2 relaxation of a slab in our DFT code (90 atoms): 52 s on 16 vCPUs (Intel Xeon).", "rev-vdW-DF2 single point on a slab in our DFT code, with a search for lower electronic states, 3 runs (90 to 96 atoms): 31 to 283 s each on 16 vCPUs (AMD EPYC, Intel Xeon).", "r²SCAN+rVV10 single point on a slab in our DFT code, with a search for lower electronic states, 2 runs (90 to 96 atoms): 119 to 157 s each on 16 vCPUs (AMD EPYC).", "optB88-vdW single point on a slab in our DFT code, with a search for lower electronic states, 2 runs (90 to 96 atoms): 33 to 50 s each on 16 vCPUs (AMD EPYC).", "RPBE single point on a slab in our DFT code, with a search for lower electronic states, 2 runs (90 to 96 atoms): 44 to 126 s each on 16 vCPUs (AMD EPYC, Intel Xeon).", "searches for saddles and their ends with a learned potential, and not DFT (96 atoms): 31 s on one shared H100.", "rev-vdW-DF2 force constants of an adsorbate by finite differences in our DFT code (96 atoms): 789 s on 16 vCPUs (Intel Xeon)."]}